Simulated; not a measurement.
{"formula": "Ca3Pd2Sb3", "space_group": "Cmcm", "property": "electric field gradients and quadrupole couplings", "method": {"name": "r²SCAN", "program": "our DFT code", "known_error": "In our tests on 74 crystals, 83 quadrupole couplings of various elements lay typically 10% from the measured ones, and within 25% four times in five, though small ones can be far off."}, "notes": ["The gradients are for atoms at rest. Vzz is the tensor's principal value of largest size. A coupling is the size of eQVzz/h, for the isotope's tabulated quadrupole moment Q (Stone, IAEA, INDC(NDS)-0833, 2021). A site's number counts its element's sites in the structure's order.", "Spin–orbit coupling is left out, which can move the gradients at and beside Sb. In our tests it moved some heavy elements' by next to nothing, and Bi's in Bi₂Se₃ by over half.", "The gradient at Pd is what is left of large parts that cancel. In our repeats of gradients over 0.3 × 10²¹ V/m² that passed our other checks, our DFT code's and VASP's sizes differed by over a quarter at 3 of 36 sites of Pd and 12 of 55 of Pt."], "caution": "Some of these results are doubtful; see the notes after them.", "values": {"sites": {"Ca1": {"Vzz_1e21_V_per_m2": -0.84, "asymmetry": 0.23, "isotope": "43Ca", "quadrupole_coupling_size_MHz": 0.833, "highest_NQR_line_MHz": 0.177}, "Ca2": {"Vzz_1e21_V_per_m2": 0.64, "asymmetry": 0.17, "isotope": "43Ca", "quadrupole_coupling_size_MHz": 0.63, "highest_NQR_line_MHz": 0.135}, "Pd": {"Vzz_1e21_V_per_m2": 4.12, "asymmetry": 0.82, "isotope": "105Pd", "quadrupole_coupling_size_MHz": 65.7, "highest_NQR_line_MHz": 17.9}, "Sb1": {"Vzz_1e21_V_per_m2": -8.51, "asymmetry": 0.92, "Vzz_axis": "along a", "isotope": "121Sb", "quadrupole_coupling_size_MHz": 112, "highest_NQR_line_MHz": 29.9}, "Sb2": {"Vzz_1e21_V_per_m2": 27.9, "asymmetry": 0.09, "Vzz_axis": "at 66° to its shortest bond (to Pd)", "isotope": "121Sb", "quadrupole_coupling_size_MHz": 366, "highest_NQR_line_MHz": 110}}}, "structure": {"cell": {"a": 4.613, "b": 11.108, "c": 15.327}, "sites": [["Ca", "4c", 0, 0.1363, 0.25], ["Ca", "8f", 0, 0.4122, 0.1097], ["Pd", "8f", 0, 0.2956, 0.5994], ["Sb", "4c", 0, 0.8394, 0.25], ["Sb", "8f", 0, 0.1208, 0.0375]], "relaxed_in": "r²SCAN", "starting_structure": "a calculated one from the Alexandria database"}, "ground_state": {"method": "r²SCAN", "program": "our DFT code", "energy_above_hull_meV_per_atom": 15, "magnetic_order": "none"}, "notes_on_the_results": {"notes": ["By Löwdin's projections, Sb1's p orbital along the axis of Vzz holds 1.42 electrons, and the two across it 1.34 each on average; Sb2's p orbital along the axis of Vzz holds 1.01 electrons, and the two across it 1.35 each on average. These counts move charge from anions to cations, so they compare only between sites with like neighbours, and to about 0.03 electron. In our tests such counts followed large changes of a gradient, but not always those of about 10%.", "At Ca1, Ca2 and Pd, a coarser mesh of k-points may change the gradient by up to a quarter, or by 0.04 × 10²¹ V/m² where it is small.", "Where the asymmetry is near 1, Vzz's sign and axis say little."]}, "run_times": {"this_property": ["Our DFT code, r²SCAN single point with electric field gradients, 2 runs (16 atoms): 16 s (288 k-points) and 28 s (480 k-points) on 16 vCPUs (AMD EPYC).", "Our DFT code, r²SCAN single point (16 atoms, 288 k-points): 23 s on 16 vCPUs (AMD EPYC).", "Together these used 18 vCPU-minutes."]}}